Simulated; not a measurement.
{"formula": "CH7N7O4", "space_group": "P-1", "property": "relaxed structure and formation energy", "method": {"name": "r²SCAN+rVV10", "program": "dft", "known_error": "On molecular and organic crystals with hydrogen in our tests, none with a Hubbard U, it put 14 formation energies 0.1 eV per atom below their measured enthalpies, and made volumes 5% too small, on average. Its competing phases and elements may have used any of our builds. Put on one zero, their energies agreed within 0.13 meV per atom in nine of ten, but about one magnetic run in fifty ended in another state."}, "notes": ["The hull is built from a list of measured and predicted phases of these elements, in the same method. Most of those were relaxed by a learned potential and then loosely by DFT, which in a few left the potential's cell as it was.", "The formation energy leaves out zero-point energy, which matters with so much hydrogen, and in our tests those of compounds rich in N–H bonds lay 0.06 to 0.19 eV per atom below their measured enthalpies.", "The cohesive energy is relative to free atoms, and not to free molecules.", "An organic compound can lie far above the hull and still keep, since its bonds change only over high barriers.", "The groups are judged by their atoms' distances, and leave out bonds to metals.", "A label such as H1 counts that element's sites, in the structure's order.", "The formation energy is relative to graphite, H₂ molecules, O₂ molecules and N₂ molecules.", "Another structure of this formula may hold other molecules, as an isomer does, and then isn't a form of the same compound.", "In a crystal of molecules, the gap in r²SCAN+rVV10 was typically 35 to 45% narrower than by G₀W₀ in our tests."], "values": {"formation_energy_eV_per_atom": -0.209, "energy_above_hull_meV_per_atom": 482, "cohesive_energy_eV_per_atom": 3.84, "band_gap_eV": 2.52, "gap_is_direct": false, "least_direct_gap_eV": 2.54, "density_g_per_cm3": 1.78, "volume_Å3_per_atom": 8.87, "magnetic_order": "none", "covalent_groups_of_non_metals_per_formula_unit": {"CH7N4": 1, "N3O4": 1}, "dimensions_of_bonding": 0, "is_polar": false, "nearest_neighbours_Å": {"H–N": 1.01, "O–N": 1.22, "C–N": 1.32, "N–N": 1.36}, "neighbours": {"C": "3 N (1 at 1.32, 1 at 1.33 and 1 at 1.34 Å)", "H1, H2 and H4": "1 N at 1.01 to 1.02 Å, facing 1 O at 1.92 to 2.00 Å (N–H···O 163 to 177°)", "H3": "1 N at 1.01 Å, facing 1 N at 2.15 Å (N–H···N 156°)", "H5, H6 and H7": "1 N at 1.01 to 1.02 Å, facing 1 O at 2.03 to 2.18 Å (N–H···O 161 to 173°)", "O1, O2, O3 and O4": "1 N at 1.22 to 1.25 Å", "N1 and N4": "2 H at 1.01 Å (118 to 121° apart) and 1 C at 1.32 to 1.33 Å", "N2 and N5": "2 O at 1.22 to 1.25 Å and 1 N at 1.36 to 1.37 Å", "N3": "2 N at 1.36 and 1.37 Å (117° apart)", "N6": "1 H at 1.02 Å, 1 C at 1.34 Å and 1 N at 1.40 Å (C–N–N 120°)", "N7": "2 H at 1.02 Å (107° apart) and 1 N at 1.40 Å"}, "lowest_mixture_of_other_formulas": [{"formula": "NH4HCO3", "space_group": "Pccn", "share_of_atoms": 0.526, "formation_energy_eV_per_atom": -0.965, "structure_is_from": "the Materials Project"}, {"formula": "N2", "space_group": "P4_2/mnm", "share_of_atoms": 0.316, "formation_energy_eV_per_atom": -0.047, "structure_is_from": "the Materials Project"}, {"formula": "H2O", "space_group": "R-3", "share_of_atoms": 0.158, "formation_energy_eV_per_atom": -1.067, "structure_is_from": "the Materials Project"}], "energy_above_that_mixture_meV_per_atom": 482}, "measured": ["Measured at 294 K: a = 7.097 Å, b = 7.360 Å, c = 8.251 Å, α = 105.34°, β = 94.59° and γ = 115.12° (Inorganic Chemistry, 2000; COD 4300231). The relaxed volume is 8.2% smaller. In the measured cell, the relaxed fractional coordinates put every atom but H within 0.13 Å of its measured place, and every H within 0.35 Å. A measured place of H is often rough, above all where it was found with X-rays, which hardly see H and put it too near the atom that it is bonded to.", "Measured: volume 9.66 Å³/atom (293 K, diffraction)."], "structure": {"cell": {"a": 6.975, "b": 7.089, "c": 8.273, "alpha": 106.44, "beta": 94.42, "gamma": 117.6}, "sites": [["C", "2i", 0.1842, 0.2622, 0.05], ["H", "2i", 0.0591, 0.7423, 0.83], ["H", "2i", 0.1041, 0.7498, 0.0418], ["H", "2i", 0.1616, 0.2444, 0.8005], ["H", "2i", 0.2458, 0.2757, 0.2998], ["H", "2i", 0.3944, 0.244, 0.8983], ["H", "2i", 0.3769, 0.5883, 0.7194], ["H", "2i", 0.4891, 0.1323, 0.2082], ["O", "2i", 0.1391, 0.2626, 0.5155], ["O", "2i", 0.1543, 0.7602, 0.6208], ["O", "2i", 0.3647, 0.8009, 0.1977], ["O", "2i", 0.4227, 0.7445, 0.4364], ["N", "2i", 0.0005, 0.2741, 0.0639], ["N", "2i", 0.0479, 0.7549, 0.4923], ["N", "2i", 0.1168, 0.7708, 0.3452], ["N", "2i", 0.2512, 0.2468, 0.9039], ["N", "2i", 0.3132, 0.7727, 0.3337], ["N", "2i", 0.3003, 0.2663, 0.1885], ["N", "2i", 0.4985, 0.731, 0.8175]], "relaxed_in": "r²SCAN+rVV10", "before_relaxation": {"source": "a measured one from the Crystallography Open Database", "space_group": "P-1", "cell": {"a": 7.097, "b": 7.36, "c": 8.251, "alpha": 105.34, "beta": 94.59, "gamma": 115.12}, "sites": [["C", "2i", 0.1925, 0.2595, 0.0546], ["H", "2i", 0.034, 0.744, 0.864], ["H", "2i", 0.077, 0.74, 0.037], ["H", "2i", 0.182, 0.248, 0.813], ["H", "2i", 0.258, 0.269, 0.266], ["H", "2i", 0.393, 0.254, 0.91], ["H", "2i", 0.404, 0.626, 0.736], ["H", "2i", 0.498, 0.159, 0.22], ["O", "2i", 0.1407, 0.262, 0.5205], ["O", "2i", 0.1459, 0.7688, 0.6165], ["O", "2i", 0.3539, 0.7934, 0.1966], ["O", "2i", 0.4029, 0.7363, 0.4336], ["N", "2i", 0.0095, 0.2631, 0.0618], ["N", "2i", 0.0417, 0.7558, 0.487], ["N", "2i", 0.1064, 0.7639, 0.3378], ["N", "2i", 0.2646, 0.2528, 0.9122], ["N", "2i", 0.3001, 0.7657, 0.331], ["N", "2i", 0.3049, 0.2635, 0.192], ["N", "2i", 0.4978, 0.7342, 0.8136]]}}, "notes_on_the_results": {"notes": ["DFT reaches this structure both by itself and after a learned potential has taken the relaxation's first steps. No distortion of lower symmetry was looked for, except any that an order of spins or orbitals brings, so the crystal may be unstable against one.", "Its volume ends 8% smaller than in the measured structure from which it began. The calculation leaves out thermal and zero-point expansion.", "The strongest bonds, judged by their lengths, form separate CH₇N₄ and N₃O₄ groups, and the shortest contact between those is H–O at 1.92 Å. Between atoms other than H it is O–N at 2.92 Å.", "Another structure of this formula, a measured one (COD 4300230) in space group Pc, is level with the crystal, and has nearly the same volume.", "The relaxed crystal is itself among the listed phases, and the Materials Project or the COD lists a sample in its space group.", "No moments survive from a start with parallel spins.", "The band gap is indirect, from the zone-boundary point k = (0.5, −0.5, 0.5) to the zone-boundary point k = (0.5, −0.5, 0). The least direct gap lies at the zone-boundary point k = (0.5, −0.5, 0.5). Here k is in the reciprocal axes of the conventional cell."]}, "run_times": {"relaxation_and_ground_state": ["The learned potential PET-MAD, first guess at the structure, which DFT may not use (38 atoms): 29 s on 4 vCPUs (AMD EPYC).", "r²SCAN+rVV10 single point, 2 runs (38 atoms, 36 k-points, spin-polarised): 23 s each on 16 vCPUs (Intel Xeon).", "r²SCAN+rVV10 relaxation, 5 runs (38 atoms): from 9 s (32 k-points, 2 steps) to 32 s (36 k-points, 18 steps) on 16 vCPUs (AMD EPYC), summing to 86 s.", "r²SCAN+rVV10 single point with band energies, 2 runs (38 atoms, 32 k-points): 10 s (bands at 38 k-points) and 15 s (bands at 126 k-points) on 16 vCPUs (AMD EPYC).", "Together these used 44 vCPU-minutes."]}}